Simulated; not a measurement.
{"formula": "Rb2ZnBr4", "space_group": "Pnma", "property": "spontaneous polarisation and its reversal", "method": {"name": "the symmetry of the structure as r²SCAN+rVV10 relaxed it, within 0.03 Å", "program": "dft", "known_error": "A shallow polar well can be lost in this method, as that of SbSI, a real ferroelectric, was in our tests."}, "notes": ["The remaining notes are on the crystal's structure and ground state.", "The gap of a halide in r²SCAN+rVV10 is typically 25 to 35% too narrow, by our tests."], "structure": {"cell": {"a": 9.66, "b": 7.488, "c": 13.178}, "sites": [["Rb", "4c", 0.0207, 0.25, 0.1707], ["Rb", "4c", 0.3778, 0.25, 0.9163], ["Zn", "4c", 0.2741, 0.25, 0.5763], ["Br", "4c", 0.0205, 0.25, 0.9082], ["Br", "4c", 0.1849, 0.25, 0.4055], ["Br", "8d", 0.1746, 0.5079, 0.6548]], "relaxed_in": "r²SCAN+rVV10", "starting_structure": "a calculated one from the Materials Project"}, "values": {"spontaneous_polarisation_μC_per_cm2": 0}, "ground_state": {"method": "r²SCAN+rVV10", "program": "dft", "energy_above_hull_meV_per_atom": 0, "magnetic_order": "none"}, "notes_on_the_results": {"notes": ["The polar starting structure relaxes into one that isn't polar, and so has nothing to reverse.", "The remaining notes are on the crystal's structure and ground state.", "The crystal's relaxation began in space group Pna2_1 with 28 atoms in the primitive cell, and ended within 0.03 Å of the higher symmetry of space group Pnma."]}}